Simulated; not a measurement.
{"formula": "CuWO4", "space_group": "P-1", "property": "the elastic constants, and the bulk, shear and Young's moduli", "method": {"name": "small strains, starting from the crystal as relaxed in LAK", "program": "VASP 6.6.1", "run_in": "LAK", "as_run": ["VASP strained the relaxed crystal, in LAK."], "by_quantity": ["bulk modulus: LAK, Hill's mean"], "in_general": "The cell is strained slightly along each independent direction, its atoms are relaxed, and the elastic constants are read from the stresses, in the ground state's own method and magnetic order. The moduli are Hill's means for a dense polycrystal at 0 K. They say how a perfect crystal gives at first, and nothing of when it yields or breaks. Our DFT code, VASP or ABINIT gives the forces and stresses, and our own scripts fit the constants to them. Outside our DFT code they also relax the atoms, and they correct VASP's stress for its cutoff."}, "notes": ["VASP strained the relaxed crystal, in LAK."], "caution": "Some of these results are doubtful; see the notes after them.", "structure": {"cell": {"a": 4.777, "b": 4.915, "c": 5.957, "alpha": 88.06, "beta": 81.23, "gamma": 86.85}, "sites": [["Cu", "2i", 0.0067, 0.2467, 0.3429], ["W", "2i", 0.4739, 0.2565, 0.8269], ["O", "2i", 0.2339, 0.9012, 0.3787], ["O", "2i", 0.2521, 0.4294, 0.6497], ["O", "2i", 0.2847, 0.9528, 0.9103], ["O", "2i", 0.2879, 0.4293, 0.1199]], "relaxed_in": "LAK", "starting_structure": "a measured one from the Crystallography Open Database"}, "values": {"bulk_modulus_in_GPa": 114, "shear_modulus_in_GPa": 55, "Young's_modulus_in_GPa": 141}, "notes_on_the_results": {"notes": ["Elastic constants in GPa (atoms relaxed under strains of about 1%, x along a and y in the plane of a and b): C₁₁ = 185, C₁₂ = 103, C₁₃ = 106, C₂₂ = 272, C₂₃ = 109, C₃₃ = 189, C₄₄ = 76.2, C₅₅ = 55.9, C₆₆ = 71.3, C₁₄ = −5.0, C₁₅ = −53.0, C₁₆ = −35.0, C₂₄ = −17.1, C₂₅ = −18.8, C₂₆ = −56.5, C₃₄ = −27.4, C₃₅ = −49.4, C₃₆ = −12.3, C₄₅ = 5.8, C₄₆ = 1.5, C₅₆ = −2.2.", "A polycrystal, by Hill's mean: bulk modulus 114 GPa, shear modulus 54.6 GPa, Young's modulus 141 GPa, Poisson's ratio 0.29. The crystal is so anisotropic that the mean is only a rough guide, since Reuss's and Voigt's bounds put the bulk modulus between 85.1 and 143 GPa."]}, "run_times": {"this_calculation": ["The learned potential PET-OMat, finite-difference Hessian to precondition DFT's relaxation, 13 runs (24 atoms): 10 to 14 s each on 4 vCPUs, summing to 2.6 min.", "VASP, LAK relaxation in a fixed cell for the elastic constants, 13 runs (24 atoms, 72 k-points, spin-polarised): from 18 min (3 steps) to 38 min (6 steps) on 32 vCPUs, summing to 5.8 h.", "Together these used 185 vCPU-hours."]}}